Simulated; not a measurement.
{"formula": "KNb2PS10", "space_group": "Pca2_1", "property": "Bader charges", "method": {"name": "r²SCAN+rVV10, with Bader's analysis of the density", "program": "our DFT code", "known_error": "In our tests on over 100 crystals, our DFT code's and VASP's mean charges of an element differed by 0.01 e in the median, and by about 0.3 e at most, in perchlorates, where our DFT code's match a calculation with all the electrons."}, "notes": ["Sites are numbered by element in the order of the structure's list, and are given only where an element's atoms differ by 0.05 e or more.", "A Bader charge is not an oxidation state: in a salt it's usually smaller, and in an alloy it also counts how the atoms share the space.", "Our own script averages the atoms' charges, and gives any maximum of the density on a bond between two like atoms of a non-metal or metalloid to those atoms.", "The remaining notes are on the crystal's structure and ground state.", "The gap in r²SCAN+rVV10 is typically 20 to 30% too narrow, by our tests."], "structure": {"cell": {"a": 13.027, "b": 7.484, "c": 13.308}, "sites": [["K", "4a", 0.1183, 0.002, 0], ["Nb", "4a", 0.0249, 0.5521, 0.2346], ["Nb", "4a", 0.1842, 0.5722, 0.7356], ["P", "4a", 0.1608, 0.9028, 0.3128], ["S", "4a", 0.0327, 0.8966, 0.222], ["S", "4a", 0.0503, 0.6329, 0.8717], ["S", "4a", 0.0539, 0.6548, 0.6076], ["S", "4a", 0.0996, 0.397, 0.5971], ["S", "4a", 0.1082, 0.3795, 0.867], ["S", "4a", 0.1504, 0.0869, 0.4187], ["S", "4a", 0.1683, 0.6414, 0.3669], ["S", "4a", 0.1708, 0.5552, 0.1055], ["S", "4a", 0.1756, 0.3394, 0.2002], ["S", "4a", 0.2065, 0.9153, 0.7301]], "relaxed_in": "r²SCAN+rVV10", "starting_structure": "a calculated one from the Materials Project"}, "values": {"mean_charges_e": {"K": 0.87, "Nb": 1.72, "P": 1.7, "S": -0.6}, "charges_of_unlike_sites_e": {"S1": -0.84, "S2": -0.44, "S3": -0.4, "S4": -0.37, "S5": -0.46, "S6": -0.98, "S7": -0.82, "S8": -0.48, "S9": -0.42, "S10": -0.81}, "mean_basin_volumes_Å3": {"K": 23.5, "Nb": 12.1, "P": 9.7, "S": 26.7}}, "ground_state": {"method": "r²SCAN+rVV10", "program": "our DFT code", "energy_above_hull_meV_per_atom": 0, "magnetic_order": "none"}, "run_times": {"this_property": ["Our DFT code, r²SCAN+rVV10 single point with Bader charges (56 atoms, 45 k-points): 94 s on 16 vCPUs (Intel Xeon)."]}}